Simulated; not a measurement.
{"material": "Fm-3m Co₂MnSi(110) on I4/mcm Pt₃Ge(112)", "family": "joints between two conductors", "design": {"substrate": "Pt3Ge", "film": "Co2MnSi", "fit": 1}, "method": "One abrupt interface between two stoichiometric slabs in vacuum, at 0 K, with the film strained to the substrate. Indices are on the axes of each space group's standard setting. Each crystal was relaxed beforehand in r²SCAN+rVV10 in VASP. The learned potential PET-MAD ranked its faces and endings, and with D3 chose the arrangement, and but for magnetic metals and some other magnets set the film's thinning and inner displacements and each slab's far face, which DFT holds as they are. r²SCAN+rVV10 in our DFT code (PAW, 480 eV, dipole correction) relaxed up to 6 Å on each side of the interface, and the same atoms of each slab alone, for up to three pairs of endings. The values are those of the pair with the highest work of separation less the cost of its two cuts, which is the potential's less what the bare slabs gain in DFT.", "check_against_measurements": {"summary": "The works were compared with published values for 30 pairs. The 6 pairs of solid elements, whose values rest on estimated surface energies, were 0.27 J/m² off (root mean square), but the 24 of a metal on a carbide, nitride or boride, mostly measured as liquid drops and then raised by 28% (the median by which the solid metals' calculated surface energies exceed their liquids' measured surface tensions), were 1.3 J/m² too high on average, and their differences hardly beat predicting none (1.15 against 1.26 J/m²). The work functions of 41 faces, nearly all of elements, were 0.31 eV off, and 0.11 eV too low on average. Works between other compounds, and the distance, are unchecked. About a fifth of the library was added after this comparison: most of its magnets, ordered alloys and semimetals, every crystal of over 24 atoms, and those with Pr, Nd or a noble gas.", "properties": {"work of separation": {"bar": "missed, with an error in a change of 1.18 J/m², against a bar of 0.45 and 1.44 for predicting no change", "least_change_taken_as_resolved": "1.45 J/m²"}, "contact potential": {"bar": "missed, with an error in a change of 0.41 eV, against a bar of 0.30 and 0.82 for predicting no change", "least_change_taken_as_resolved": "0.45 eV"}}}, "warnings": ["Nothing tests how far the two crystals would react in time, or whether this interface could be grown. Other faces, endings or oxygen contents can give very different values."], "caution": "Some of these results are doubtful; see the notes after them.", "substrate": {"formula": "Pt3Ge", "space_group": "I4/mcm", "lattice_lengths_A": [5.519, 5.519, 7.98], "face": "(112)", "cells_in_the_ending": 1, "outer_planes_before_relaxing": "Pt₂, Pt at 1.1 Å, Ge₂ at 1.4 Å, Pt at 1.7 Å (the cut goes through a plane of Pt₄, and leaves it partly filled, with Pt₂)", "on_the_relaxed_bare_face": "each element's outermost atom lies at a depth of 0.0 Å for Pt and 0.7 Å for Ge", "bare_work_function_eV": 5.08}, "film": {"formula": "Co2MnSi", "space_group": "Fm-3m", "lattice_lengths_A": [5.573, 5.573, 5.573], "face": "(110)", "cells_in_the_ending": 1, "outer_planes_before_relaxing": "Co₂MnSi, Co₂MnSi at 2.0 Å", "on_the_relaxed_bare_face": "each element's outermost atom lies at a depth of 0.0 Å for Mn, 0.1 Å for Co and 0.2 Å for Si", "note": "The lattice lengths are the unstrained crystal's, and the bare levels the strained film's.", "bare_work_function_eV": 4.79}, "fit": "2 cells of Co₂MnSi(110) on 1 of Pt₃Ge(112), with [001] along [11-1], in 43.6 Å² and 88 atoms; the film is strained by +0.1% and −1.0% in the plane and +0.5% along its normal", "values": {"work_of_separation_J_per_m2": 3.83, "shortest_distance_across_A": 2.42, "contact_potential_eV": -0.3}, "standard_errors": {}, "definitions": {"work_of_separation_J_per_m2": "The energy to part the interface into two relaxed slabs, with the film still strained.", "shortest_distance_across_A": "The shortest distance between an atom of the substrate and one of the film.", "contact_potential_eV": "The film's work function less the substrate's, on the bare faces that join."}, "search": ["the learned potential PET-MAD, with D3's dispersion, relaxed 30 placings of 3 pairs of endings, and has a work of separation of 3.60 J/m² for this one", "Pt₃Ge ends, before relaxing and in one cell of its face, in Pt₂, Pt at 1.1 Å, Ge₂ at 1.4 Å, Pt at 1.7 Å (the cut goes through a plane of Pt₄, and leaves it partly filled, with Pt₂)", "Co₂MnSi ends, before relaxing and in one cell of its face, in Co₂MnSi, Co₂MnSi at 2.0 Å", "the potential has no spin, and was given Ni in place of Co", "in the search, ferromagnetic Co₂MnSi kept its bulk's structure throughout"], "other_endings": ["in the same DFT with Pt₃Ge ending in Ge, Pt at 0.3 Å, Pt₄ at 1.4 Å, Pt at 2.5 Å (the cut goes through a plane of Ge₂, and leaves it partly filled, with Ge), which ranks 0.38 J/m² behind: contact potential −0.36 eV and work of separation 3.40 J/m², with a bare work function of 5.15 eV for Pt₃Ge and Co–Ge nearest across (its joined cell's furthest atom, of Pt, moved 0.73 Å)", "in the same DFT with Pt₃Ge ending in Ge₂, Pt at 0.3 Å, Pt₄ at 1.4 Å, Pt at 2.5 Å, which ranks 0.71 J/m² behind: contact potential −0.08 eV and work of separation 3.24 J/m², with a bare work function of 4.87 eV for Pt₃Ge and Co–Ge nearest across (its joined cell's furthest atom, of Pt, moved 1.35 Å; less sure, for a rearranged joined cell)"], "bonding": "shortest distance across 2.42 Å (Si–Pt, the film's atom first); contacts within 1.17 times their covalent radii and 0.7 Å of both atoms' shortest: Si–Pt 9.2 per nm² at 2.42–2.71 Å, Co–Ge 9.2 per nm² at 2.46–2.57 Å, Mn–Pt 4.6 per nm² at 2.54–2.57 Å, Co–Pt 18.4 per nm² at 2.54–2.80 Å, Mn–Ge 4.6 per nm² at 2.67–2.68 Å", "structure": {"cell_A": [[5.581, 0.0, 0.0], [0.0, 7.805, 0.0], [0.0, 0.0, 38.4]], "symbols": "Pt Pt Pt Ge Ge Pt Pt Pt Pt Pt Pt Ge Ge Pt Pt Pt Pt Pt Pt Ge Ge Pt Pt Pt Pt Pt Pt Ge Ge Pt Pt Pt Pt Pt Pt Ge Ge Pt Pt Pt Co Co Mn Si Co Co Mn Si Co Co Mn Si Co Co Mn Si Co Co Mn Si Co Co Mn Si Co Co Mn Si Co Co Mn Si Co Co Mn Si Co Co Mn Si Co Co Mn Si Co Co Mn Si", "substrate_atoms": 40, "positions_from_the_learned_potential_A": [[1.43, 3.9, 6.72], [4.18, 3.37, 6.87], [5.3, 5.8, 7.64], [2.94, 5.63, 7.41], [2.92, 1.58, 7.83], [0.49, 1.87, 8.13], [4.43, 0.0, 9.25], [4.5, 3.89, 9.46], [1.74, 7.29, 8.78], [1.68, 4.46, 9.38], [2.59, 1.95, 10.29], [0.13, 1.93, 10.58], [0.26, 6.07, 10.61], [3.33, 5.89, 11.0], [1.55, 3.9, 12.06], [1.55, 0.0, 12.06], [4.34, 3.45, 12.06], [4.34, 0.45, 12.06], [5.39, 5.85, 13.13], [2.91, 5.85, 13.45], [2.91, 1.95, 13.45], [0.44, 1.95, 13.78], [4.27, 0.01, 14.86], [4.16, 3.94, 14.76], [1.46, 7.26, 14.82], [1.36, 4.39, 14.83], [2.49, 1.91, 15.82], [5.5, 1.78, 16.26], [0.28, 5.82, 16.65], [3.45, 5.85, 16.64], [1.15, 3.66, 17.46], [1.37, 0.09, 17.45], [3.96, 3.32, 17.54], [4.05, 0.42, 17.93], [0.72, 6.9, 19.74], [3.67, 6.59, 19.71], [3.51, 2.08, 19.72], [0.92, 1.8, 19.56], [5.12, 4.37, 19.74], [2.3, 4.51, 19.7], [2.24, 0.33, 31.68], [5.03, 0.33, 31.68], [0.84, 2.28, 31.68], [3.63, 2.28, 31.68], [5.03, 2.28, 29.7], [2.24, 2.28, 29.7], [3.63, 0.33, 29.7], [0.84, 0.33, 29.7], [2.24, 0.33, 27.72], [5.03, 0.33, 27.72], [0.84, 2.28, 27.72], [3.63, 2.28, 27.72], [5.03, 2.28, 25.74], [2.24, 2.28, 25.74], [3.63, 0.33, 25.74], [0.84, 0.33, 25.74], [2.24, 0.33, 23.76], [5.03, 0.33, 23.76], [0.84, 2.28, 23.76], [3.63, 2.28, 23.76], [5.03, 2.28, 21.78], [2.24, 2.28, 21.78], [3.63, 0.33, 21.78], [0.84, 0.33, 21.78], [2.24, 4.23, 31.68], [5.03, 4.23, 31.68], [0.84, 6.18, 31.68], [3.63, 6.18, 31.68], [5.03, 6.18, 29.7], [2.24, 6.18, 29.7], [3.63, 4.23, 29.7], [0.84, 4.23, 29.7], [2.24, 4.23, 27.72], [5.03, 4.23, 27.72], [0.84, 6.18, 27.72], [3.63, 6.18, 27.72], [5.03, 6.18, 25.74], [2.24, 6.18, 25.74], [3.63, 4.23, 25.74], [0.84, 4.23, 25.74], [2.24, 4.23, 23.76], [5.03, 4.23, 23.76], [0.84, 6.18, 23.76], [3.63, 6.18, 23.76], [5.03, 6.18, 21.78], [2.24, 6.18, 21.78], [3.63, 4.23, 21.78], [0.84, 4.23, 21.78]], "relaxed_positions_A": [[1.43, 3.9, 6.72], [4.18, 3.37, 6.87], [5.3, 5.8, 7.64], [2.94, 5.63, 7.41], [2.92, 1.58, 7.83], [0.49, 1.87, 8.13], [4.43, 0.0, 9.25], [4.5, 3.89, 9.46], [1.74, 7.29, 8.78], [1.68, 4.46, 9.38], [2.59, 1.95, 10.29], [0.13, 1.93, 10.58], [0.26, 6.07, 10.61], [3.33, 5.89, 11.0], [1.55, 3.9, 12.06], [1.55, 0.0, 12.06], [4.34, 3.45, 12.06], [4.34, 0.45, 12.06], [5.39, 5.85, 13.13], [2.91, 5.85, 13.45], [2.91, 1.95, 13.45], [0.44, 1.95, 13.78], [4.3, 0.01, 14.88], [4.21, 3.91, 14.76], [1.48, 7.3, 14.79], [1.41, 4.39, 14.82], [2.53, 1.92, 15.84], [5.56, 1.74, 16.29], [0.25, 5.83, 16.6], [3.39, 5.85, 16.62], [1.2, 3.71, 17.45], [1.47, 0.01, 17.44], [4.03, 3.34, 17.5], [4.12, 0.38, 18.05], [0.72, 6.96, 19.75], [3.69, 6.41, 19.69], [3.52, 2.19, 19.66], [0.89, 1.79, 19.49], [5.14, 4.35, 19.8], [2.22, 4.42, 19.79], [2.24, 0.41, 31.67], [5.03, 0.41, 31.67], [0.84, 2.36, 31.67], [3.63, 2.36, 31.67], [5.03, 2.36, 29.69], [2.24, 2.36, 29.69], [3.63, 0.41, 29.69], [0.84, 0.41, 29.69], [2.24, 0.41, 27.71], [5.03, 0.41, 27.71], [0.84, 2.36, 27.71], [3.63, 2.36, 27.71], [5.03, 2.36, 25.73], [2.23, 2.36, 25.73], [3.63, 0.41, 25.72], [0.84, 0.41, 25.72], [2.26, 0.41, 23.71], [5.0, 0.41, 23.72], [0.84, 2.36, 23.74], [3.63, 2.35, 23.73], [5.09, 2.37, 21.68], [2.16, 2.38, 21.7], [3.64, 0.41, 21.66], [0.83, 0.41, 21.82], [2.24, 4.31, 31.67], [5.03, 4.31, 31.67], [0.84, 6.26, 31.67], [3.63, 6.26, 31.67], [5.03, 6.26, 29.69], [2.24, 6.26, 29.69], [3.63, 4.31, 29.69], [0.84, 4.31, 29.69], [2.24, 4.31, 27.71], [5.03, 4.31, 27.71], [0.84, 6.26, 27.71], [3.63, 6.26, 27.71], [5.03, 6.27, 25.74], [2.24, 6.27, 25.74], [3.63, 4.31, 25.76], [0.84, 4.31, 25.76], [2.25, 4.31, 23.8], [5.02, 4.3, 23.81], [0.85, 6.27, 23.78], [3.63, 6.27, 23.76], [5.05, 6.22, 21.83], [2.19, 6.25, 21.75], [3.64, 4.3, 21.89], [0.85, 4.33, 21.93]], "largest_force_eV_per_A": 0.062}, "notes_on_the_results": {"warnings": ["The joined cell has rearranged, moving an atom of Pt in Pt₃Ge by 1.8 Å, and another search could end elsewhere."]}, "run_times": ["structure search with the learned potential PET-MAD and D3 (88 atoms): 247 s on 16 vCPUs (Intel Xeon).", "r²SCAN+rVV10 relaxation of a slab in our DFT code, 8 runs (40 to 88 atoms): 71 to 3,421 s each on 16 vCPUs (AMD EPYC, Intel Xeon).", "r²SCAN+rVV10 single point of a slab in our DFT code, 7 runs (40 to 88 atoms): 48 to 1,013 s each on 16 vCPUs (Intel Xeon)."]}